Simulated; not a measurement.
{"formula": "PuPt2", "space_group": "Fd-3m", "property": "orbital make-up of the electronic states", "method": {"name": "r²SCAN, with Löwdin's projections of the states", "program": "our DFT code", "known_error": "In our tests on 61 crystals, our DFT code and VASP agreed within 0.05 eV on a centre and 1 point on a share nine times in ten, but another choice of orbitals often changes a share by 10 to 60% of itself, and typically moves a centre by 0.1 eV, or by 0.3 for an early metal's d and 0.7 for a metal's p."}, "notes": ["Our DFT code projects the states on free atoms' orbitals, made orthogonal by Löwdin's method, and our own script averages over energy, so counts and shares are approximate.", "A shell's centre is the mean energy of the middle 80% of its filled states, over all its element's atoms, and its marks are the means around their 10% and 90% points. Its count includes its share of the bonds, so a formally empty shell has one too.", "Energies are from the Fermi level, and states are counted down to −12 eV, or −17 for Pu 6d. A shell may have gaps between its marks, so its centre is a mean and needn't be a level. Weight in a distant band can pull a mark far out, and the centre too.", "In reality the 5f states of Pu are much changed by spin–orbit coupling and by correlation, which are left out, so their figures are only a rough guide.", "Densities of states are of both spins, and are converged to about 5%, except beside narrow peaks and in dips. Those at the Fermi level are averaged over about 0.1 eV, so beside a steep edge they take in its tail.", "The rest of the states lies in shells that aren't named, such as most elements' outer s, or in no orbital, as between the atoms. Most metals' empty p shells aren't projected on, so their neighbours' counts and shares take in part of that weight.", "The d shell of Pu is wide enough to take in part of the neighbours' states, so its weight in the filled states and at the Fermi level can be too high.", "These states are calculated without spin–orbit coupling, which would split Pt 5d.", "The remaining notes are on the crystal's structure and ground state.", "A partly filled 5f shell has several states in r²SCAN, and a calculation can end in one that is up to 0.1 eV per atom above the lowest, with another gap and another ranking of the magnetic orders. In our tests, r²SCAN's volumes for metals with moments on plutonium ran from 6% too small to 10% too large.", "The ground state's moments on plutonium are the spins alone, without the orbital moments that spin–orbit coupling brings. The real moments on plutonium, and their order, may be quite different, and in many such metals they vanish.", "DFT can miss strong correlation in the 5f bands of plutonium, so the real states at the Fermi level may be quite different.", "r²SCAN can give a metal moments that are too large, or that the real one lacks, and can choose the wrong order."], "caution": "The crystal's structure or ground state is in some doubt; see the notes after the results.", "structure": {"origin_choice": 2, "cell": {"a": 7.703}, "sites": [["Pu", "8a", 0.125, 0.125, 0.125], ["Pt", "16d", 0.5, 0.5, 0.5]], "relaxed_in": "r²SCAN", "starting_structure": "a measured one from the Crystallography Open Database"}, "values": {"filled_shells": {"Pu 6d": {"electrons_per_atom": 2.3, "centre_eV": -3.52, "lower_mark_eV": -6.2, "upper_mark_eV": -0.5}, "Pu 5f": {"electrons_per_atom": 5.4, "centre_eV": -1.16, "lower_mark_eV": -2.5, "upper_mark_eV": -0.3}, "Pt 5d": {"electrons_per_atom": 8.9, "centre_eV": -3.63, "lower_mark_eV": -5.7, "upper_mark_eV": -1.4}}, "states_at_the_fermi_level_per_eV_per_atom": 0.9, "mean_states_per_eV_per_atom_in_ranges_from_the_fermi_level": {"−1.5 to 0 eV": 1.42, "−0.3 to 0 eV": 1.04, "0 to 0.3 eV": 1.42, "0 to 1.5 eV": 0.84}, "shares_at_the_fermi_level_percent": {"Pu 5f": 56, "Pt 5d": 22, "Pu 6d": 12, "the rest": 10}, "states_at_the_fermi_level_per_eV_per_atom_of_its_element": {"Pu 6d": 0.33, "Pu 5f": 1.5, "Pt 5d": 0.29}}, "ground_state": {"method": "r²SCAN", "program": "our DFT code", "energy_above_hull_meV_per_atom": 0, "magnetic_order": "ferromagnetic", "kind_of_order_is_decided_in_this_method": false}, "notes_on_the_results": {"notes": ["Within 1.5 eV of the Fermi level the density of states, per eV and atom and averaged over about 0.1 eV, is highest (1.81) at −1.10 eV. It stays above half of that from −1.93 to −0.12 eV, which reaches beyond those 1.5 eV. Within 1.5 eV of the Fermi level it is lowest (0.52) at +1.25 eV.", "The remaining notes are on the crystal's structure and ground state.", "The magnetic order is undecided, since an order that lay near or below parallel spins in rougher runs has no final run on this structure.", "A distortion to a lower symmetry strains the crystal by up to 0.5% and shifts atoms by up to 0.03 Å, which is averaged out in the structure that is given."]}, "run_times": {"this_property": ["Our DFT code, r²SCAN single point with density of states (12 atoms, 245 k-points, 1,296-point k-mesh for the density of states, spin-polarised): 2.1 min on 16 vCPUs (AMD EPYC)."]}}